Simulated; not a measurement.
{"formula": "K2CaSn2S4", "space_group": "C2/m", "property": "one free layer's structure and bands, and the energy to peel it off the crystal", "method": {"name": "r²SCAN+rVV10, with HSE06 for the gap that is marked so", "program": "dft", "known_error": "In our tests its exfoliation energies lay within the wide scatter of measurements for three crystals and 35% under the one measurement for a fourth, the gaps of 11 monolayers were on average a fifth narrower than tunnelling spectra give on a substrate (which itself narrows them), and the ionisation energies of three dichalcogenides were within 0.15 eV of the usual values on a substrate, so that with the narrow gaps their affinities came out 0.4 to 0.6 eV too large, while wide-gap BN's ionisation energy was 1.5 eV too small. Those tests were all without HSE06."}, "notes": ["Here k is in the reciprocal vectors of the layer's cell.", "The layer's other figures leave out spin–orbit coupling.", "The layer was relaxed with about 14 Å of vacuum between its images, keeping its symmetry, and wasn't tested for distortions or unstable vibrations. Its cell is converged to about 0.3% by its stress, with any steps made between relaxations in fixed cells.", "The space group and the ground state are the bulk crystal's, as are the sizes of the errors in the later notes, though their warnings about the method hold for the layer too.", "The remaining notes are on the crystal's structure and ground state.", "The gap in r²SCAN+rVV10 is typically 20 to 30% too narrow, by our tests."], "caution": "Some of these results are doubtful; see the notes after them.", "values": {"exfoliation_energy_meV_per_Å2": 15.5, "exfoliation_energy_meV_per_atom": 56, "exfoliation_energy_from_a_better_stacking_meV_per_Å2": 15.8, "layer_band_gap_eV": 2.53, "layer_gap_is_direct": null, "layer_least_direct_gap_eV": 2.59, "layer_least_direct_gap_at": "a point near k = (0, 0.17)", "layer_band_gap_hse06_eV": 2.95, "layer_band_gap_with_spin_orbit_eV": 2.52, "layer_ionisation_energy_eV": 4.82, "layer_electron_affinity_eV": 2.29, "layer_magnetic_order": "none", "layer_thickness_between_outermost_nuclei_Å": 5.89, "layer_strain_when_freed_percent": {"least": -2.3, "greatest": 0.4}, "layer_spacing_in_the_crystal_Å": 8.15, "shortest_contact_between_layers_Å": 3.23}, "structure": {"free_layer": {"layer_group_in_its_standard_setting": "c2/m11", "cell": {"a": 3.952, "b": 8.38, "gamma": 103.64}, "columns": ["element", "x", "y", "height_Å"], "atoms": [["K", 0.3018, 0.6035, -1.819], ["K", 0.6982, 0.3965, 1.819], ["Ca", 0.5, 0.0, 0.0], ["Sn", 0.0824, 0.1649, -2.946], ["Sn", 0.9175, 0.8351, 2.946], ["S", 0.9478, 0.8956, -1.79], ["S", 0.6479, 0.2958, -1.5], ["S", 0.3521, 0.7042, 1.5], ["S", 0.0522, 0.1044, 1.79]], "relaxed_in": "r²SCAN+rVV10"}, "bulk_crystal": {"cell": {"a": 16.222, "b": 4.045, "c": 9.95, "beta": 125.04}, "sites": [["K", "4i", 0.1192, 0, 0.779], ["Ca", "2a", 0, 0, 0], ["Sn", "4i", 0.2881, 0, 0.6518], ["S", "4i", 0.2116, 0, 0.1709], ["S", "4i", 0.4711, 0, 0.7773]], "relaxed_in": "r²SCAN+rVV10", "starting_structure": "a calculated one from the Alexandria database"}}, "ground_state": {"method": "r²SCAN+rVV10", "program": "dft", "energy_above_hull_meV_per_atom": 48, "magnetic_order": "none"}, "notes_on_the_results": {"notes": ["By an estimate from runs of rigid layers, the crystal would gain 0.3 meV/Å² by sliding its layers to another stacking.", "The layer's gap comes out indirect, with its valence top at Γ and its conduction bottom at k = (0, 0.5), but by under 0.1 eV, too little for the method to settle.", "In HSE06, by the DFT code, at the same positions and without spin–orbit coupling, the layer's gap is 2.95 eV, direct or nearly so. The crystal's gap in HSE06 is 1.60 eV.", "In the DFT code's r²SCAN+rVV10, the layer's gap is 2.52 eV with spin–orbit coupling and 2.53 eV without.", "The shortest contact between the crystal's layers is Sn–Sn, which may be partly a chemical bond, unlike those in the van der Waals crystals of our tests."]}, "run_times": {"this_property": ["r²SCAN+rVV10 single point, 22 runs (9 atoms): from 8 s (72 k-points) to 16 s (18 k-points, cell with vacuum) on 4 vCPUs, summing to 4.0 min.", "r²SCAN+rVV10 relaxation in a fixed cell, 5 runs (9 atoms, 18 k-points, cell with vacuum): from 7 s (4 steps) to 12 s (5 steps) on 16 vCPUs, summing to 50 s.", "r²SCAN+rVV10 single point with band energies, 4 runs (9 atoms, 18 k-points, cell with vacuum): from 9 s to 17 s (both of those: bands at 35 k-points) on 16 vCPUs, summing to 50 s.", "r²SCAN+rVV10 single point with band energies, 2 runs (9 atoms, 18 k-points, bands at 13 k-points, cell with vacuum): 20 to 23 s each on 4 vCPUs (Intel Xeon).", "HSE06 single point with band energies (9 atoms, 20 k-points, bands at 6 k-points): 33 s on 32 vCPUs (AMD EPYC).", "HSE06 single point with band energies (9 atoms, 81 k-points, bands at 3 k-points): 20 s on 16 vCPUs (AMD EPYC).", "r²SCAN+rVV10+SOC single point with band energies (9 atoms, 12 k-points, bands at 10 k-points, cell with vacuum): 12 s on 16 vCPUs (AMD EPYC).", "Together these used 72 vCPU-minutes."]}}